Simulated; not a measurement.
{"fragment": "Al(iPr-amd)(CH3)2", "formula": "AlC10H23N2", "abbreviations": {"iPr-amd": "N,N'-diisopropylacetamidinate, C8H17N2"}, "face": "η₂-CuAl(001)", "about": "Part of a network of reactions for the thermal atomic layer deposition of CuAl on itself. The slab was cut from the crystal at rev-vdW-DF2's lattice (a = 12.064, b = 4.085, c = 6.914 Å), and is 11.3 Å thick, with its lowest 70% of atoms held and Al and Cu outermost. That cell is monoclinic, with β = 124.9°. In rev-vdW-DF2 it had the lowest surface energy of 43 endings of 6 low-index faces that aren't polar, each in its smallest cell, at chemical potentials midway between those of the film's equilibria with its two neighbouring solids. In rev-vdW-DF2's tests of this slab with Cl, CO and an adatom, a finer k-mesh than the energies' moved an energy of adsorption by up to 0.02 eV (1.6%), a wider cell (where the site was the same) by 0.01 eV (1.1%), and more held layers by 0.05 eV (3.6%), where the percentages are of those energies' mean size. The film is taken to be this form of the crystal, though it may grow in another, or be amorphous.", "method": "Plane-wave PAW DFT. rev-vdW-DF2 made the structures and vibrations, from starts that learned potentials proposed, and r²SCAN+rVV10, optB88-vdW and RPBE are single points on those structures. optB88-vdW is close kin to rev-vdW-DF2, so their agreement shows little, and RPBE has no dispersion, so it binds large fragments too weakly. A star marks what is adsorbed. Each fragment is alone in its cell on a clean face, where a film that grows is crowded and rough. Energies are electronic, with no zero-point energy unless they say so. The slab is Al72Cu66, with its lowest 96 atoms held, in a cell of 1.48 nm² by 30 Å, with a dipole correction. Its k-mesh is 2×2 shifted for structures and 3×3 shifted for energies, which are extrapolated from a Gaussian smearing of 0.2 eV. Each energy had a search for lower electronic states. rev-vdW-DF2's also tested for a magnet, and the other methods have spin only where it found one. Free molecules and solids were relaxed in rev-vdW-DF2 too, in cells and meshes of their own, and each method has one cutoff for them and the slab. Atoms count as bonded within 1.22 times the sum of their covalent radii plus 0.1 Å, and hollows of different stacking aren't told apart. Wavenumbers are with the slab held still, so by the reduced mass the stretch of a bond to one of its atoms is too low, by up to about half where that atom is much the lighter.", "search": "The learned potential PET-MAD relaxed 112 starts, which were made by docking it at random sites. It then tried 96 changes to the lowest. Another learned potential relaxed 144 more starts. DFT relaxed 4 of the proposed structures.", "known_errors": ["Against 9 binding energies of H, O and small molecules on Ru, Rh and Ir, derived from measurements, the mean absolute error was 0.33 eV (29% of the mean size) in rev-vdW-DF2, 0.49 (43%) in r²SCAN+rVV10, 0.33 (29%) in optB88-vdW and 0.29 (25%) in RPBE. In rev-vdW-DF2, all of them were too strong. RPBE's error is mostly that of NH₃ and two alkanes, which it binds too weakly or not at all. In rev-vdW-DF2, 7 differences between them of over 0.2 eV (0.61 on average) were 25% off, and 100% had the right sign. So rev-vdW-DF2 missed our pass mark (0.2 eV and 25%, with differences under 50% off and 85% right in sign). Trends between faces are barely tested. No measured case had a halogen, a precursor or a large ligand, or was on Mo or a compound.", "In all 26 whole reactions that were checked against tabulated enthalpies (of metal halides, carbonyls and RuO₄), all four methods put the way from the gaseous precursor to the film too far uphill, by a mean 1.6 to 1.9 eV a molecule (47% to 57% of the mean size). Their spread doesn't show this error, and how it's shared among the steps is unknown.", "A random 75 early fragments were searched again, about three times as hard and from another seed. In rev-vdW-DF2 that found a state over 0.1 eV lower (3% of a mean formation energy) in 6 of them, by at most 0.8 eV. The larger ones among them had had about 50 to 65 starts on PET-MAD, where later ones have 112."], "first_starts_that_became_something_else_on_PET-MAD": {"Al(iPr-amd)(CH3)* + CH3*": 13}, "adsorption_energy_eV": {"reaction": "Al(iPr-amd)(CH3)2(g) → Al(iPr-amd)(CH3)2*", "rev-vdW-DF2": -1.24, "r²SCAN+rVV10": -1.31, "optB88-vdW": -1.5, "RPBE": 1.12, "range": "2.62 eV, 203% of their mean size (0.26 eV without RPBE)", "signs": "differ, but only by RPBE's"}, "formation_energy_eV": {"reaction": "Al(solid) + 10 CH4(g) + 2 NH3(g) → Al(iPr-amd)(CH3)2* + 11.5 H2(g)", "rev-vdW-DF2": 5.43, "r²SCAN+rVV10": 6.34, "optB88-vdW": 4.86, "RPBE": 9.73, "range": "4.87 eV, 74% of their mean size (1.48 eV without RPBE)", "signs": "agree"}, "desorption": {"about": "Whole, by detailed balance with an ideal gas, assuming that every collision sticks with no barrier, on 15 sites a nm². It may react sooner. The adsorbate's atoms vibrate harmonically on a rigid slab, with imaginary modes and those under 50 cm⁻¹ raised to that, which understates the entropy of what is loosely bound.", "°C": [200, 300, 400], "rev-vdW-DF2_zero_point_change_on_adsorbing_eV": 0.01, "free_energy_of_adsorption_at_10_Pa_eV": {"rev-vdW-DF2": [0.5, 0.87, 1.23], "r²SCAN+rVV10": [0.44, 0.81, 1.17], "optB88-vdW": [0.25, 0.62, 0.98]}, "log10_rate_constant_per_s": {"rev-vdW-DF2": [9.1, 11.4, 12.9], "r²SCAN+rVV10": [8.4, 10.8, 12.4], "optB88-vdW": [6.4, 9.1, 11.0], "range": [2.7, 2.3, 1.9]}, "unbound_at_this_structure_or_too_weakly_bound_for_a_rate_in": ["RPBE"]}, "in_rev-vdW-DF2": {"bonded": "C to 1 Al; N to 1 Al (×2)", "bonds_to_the_slab_Å": {"C14–Al(s)": [2.08], "N15–Al(s)": [2.04], "N26–Al(s)": [2.02]}, "own_bonds_Å": {"Al1–C2": 2.0, "Al1–C6": 1.99, "Al1–C14": 2.5, "C10–C14": 1.53, "Al1–N15": 1.97, "C14–N15": 1.58, "N15–C16": 1.52, "C16–C18": 1.53, "C16–C22": 1.53, "Al1–N26": 2.01, "C14–N26": 1.57, "N26–C27": 1.52, "C27–C29": 1.53, "C27–C33": 1.53}, "bader_charge_e": -1.67, "bader_charges_e": {"Al1": 2.33, "C2": -0.67, "C6": -0.71, "C10": 0.01, "C14": -0.12, "N15": -1.43, "C16": 0.29, "C18": 0.03, "C22": -0.0, "N26": -1.43, "C27": 0.3, "C29": 0.0, "C33": -0.01}, "work_function_eV": {"clean": 4.1, "with_it": 3.82}, "largest_move_of_a_slab_atom_Å": 0.48, "wavenumbers_cm-1": "60 71 78 90 108 112 121 141 144 158 161 178 180 192 218 226 229 234 249 260 270 281 291 299 322 349 396 422 444 452 463 515 564 568 576 590 608 633 656 661 693 702 751 806 832 883 905 912 914 923 943 1012 1035 1061 1086 1093 1113 1125 1138 1154 1171 1198 1264 1297 1323 1335 1337 1347 1354 1368 1370 1388 1393 1406 1411 1417 1419 1421 1428 1433 1437 1443 1452 1456 1477 2761 2895 2902 2902 2909 2914 2947 2953 2957 2964 2968 2975 2976 2988 2994 2998 3002 3004 3006 3014 3018 3024 3066", "poses_and_their_eV_above_it_on_the_structures_mesh": [["C to 1 Al; N to 1 Al (×2)", 0.0], ["Al to 1 Al and 1 Cu; C to 1 Al; N to 1 Al", 0.02], ["Al to 2 Al and 1 Cu; C to 1 Al; N to 1 Al", 0.13], ["Al to 3 Al and 2 Cu; C to 1 Al; N to 1 Al", 0.15]], "structure_Å": "Al1 0.00 0.00 3.12; C2 -0.35 -0.11 5.08; H3 -0.08 0.84 5.56; H4 0.32 -0.86 5.52; H5 -1.37 -0.35 5.42; C6 1.93 0.45 2.93; H7 2.25 0.84 3.92; H8 2.23 1.19 2.17; H9 2.53 -0.46 2.75; C10 -3.25 -0.80 3.00; H11 -4.04 -0.05 2.89; H12 -3.73 -1.77 2.79; H13 -2.92 -0.80 4.05; C14 -2.16 -0.53 1.97; N15 -0.88 -1.45 2.12; C16 -0.87 -2.84 2.72; H17 -1.14 -3.55 1.91; C18 -1.79 -3.20 3.90; H19 -1.69 -2.50 4.74; H20 -1.47 -4.20 4.25; H21 -2.84 -3.29 3.62; C22 0.57 -3.14 3.14; H23 1.31 -2.87 2.37; H24 0.69 -4.21 3.34; H25 0.82 -2.59 4.07; N26 -1.52 0.89 2.15; C27 -2.14 1.84 3.17; H28 -2.35 1.26 4.08; C29 -1.10 2.91 3.52; H30 -0.15 2.49 3.87; H31 -1.50 3.56 4.32; H32 -0.89 3.55 2.65; C33 -3.44 2.53 2.74; H34 -3.86 3.08 3.60; H35 -4.20 1.83 2.37; H36 -3.23 3.27 1.95; Al(s) -3.13 -0.83 0.16; Al(s) 0.00 -1.72 0.30; Al(s) -1.16 1.75 0.37"}, "run_times": ["a search for a fragment's poses with the learned potential PET-MAD (174 atoms): 1,954 s on 16 vCPUs (AMD EPYC).", "relaxations with a learned potential, and not DFT (174 atoms): 47 s on one shared H100.", "rev-vdW-DF2 relaxation of a slab, 5 runs (138 to 174 atoms): 83 to 1,042 s each on 16 vCPUs (AMD EPYC, Intel Xeon).", "rev-vdW-DF2 single point on a slab, with a search for lower electronic states, 3 runs (138 to 174 atoms): 58 to 2,553 s each on 16 vCPUs (AMD EPYC, Intel Xeon).", "r²SCAN+rVV10 single point on a slab, with a search for lower electronic states, 2 runs (138 to 174 atoms): 311 to 716 s each on 16 vCPUs (AMD EPYC, Intel Xeon).", "optB88-vdW single point on a slab, with a search for lower electronic states, 2 runs (138 to 174 atoms): 133 to 238 s each on 16 vCPUs (AMD EPYC, Intel Xeon).", "RPBE single point on a slab, with a search for lower electronic states, 2 runs (138 to 174 atoms): 101 to 166 s each on 16 vCPUs (AMD EPYC, Intel Xeon).", "a run of the DFT code that needed more memory (174 atoms): 753 s on 16 vCPUs (AMD EPYC).", "rev-vdW-DF2 single point on a slab, with a search for lower electronic states (174 atoms): 529 s on 32 vCPUs (AMD EPYC).", "rev-vdW-DF2 force constants of an adsorbate by finite differences in the DFT code, 6 runs (174 atoms): 2,069 to 5,787 s each on 16 vCPUs (Intel Xeon)."]}